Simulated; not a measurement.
{"formula": "BaCu2SiSeS3", "space_group": "P1", "property": "orbital make-up of the electronic states", "method": {"name": "r²SCAN, with Löwdin's projections of the states", "program": "our DFT code", "known_error": "In our tests on 61 crystals, our DFT code and VASP agreed within 0.05 eV on a centre and 1 point on a share nine times in ten, but another choice of orbitals often changes a share by 10 to 60% of itself, and typically moves a centre by 0.1 eV, or by 0.3 for an early metal's d and 0.7 for a metal's p."}, "notes": ["Our DFT code projects the states on free atoms' orbitals, made orthogonal by Löwdin's method, and our own script averages over energy, so counts and shares are approximate.", "A shell's centre is the mean energy of the middle 80% of its filled states, over all its element's atoms, and its marks are the means around their 10% and 90% points. Its count includes its share of the bonds, so a formally empty shell has one too.", "Energies are from the valence-band top, and states are counted down to −12 eV, or −17 for Ba 5p, Si 3p, Se 4p and S 3p. A shell may have gaps between its marks, so its centre is a mean and needn't be a level. Weight in a distant band can pull a mark far out, and the centre too.", "The shares of the highest filled and the lowest empty state are means over any states that are degenerate with them. Those within 0.3 eV can differ, since a flatter band nearby can outweigh that state.", "The empty d shell of Ba is projected on for the shares, and not for the counts.", "The d shell of Ba is wide enough to take in part of the neighbours' states, so its weight in the filled states can be too high.", "These states are calculated without spin–orbit coupling, which would split Ba 5p and Se 4p.", "The remaining notes are on the crystal's structure and ground state.", "r²SCAN puts Cu's and Ag's filled d levels too high, so such a compound's gap is typically 0.6 to 1.1 eV too narrow, and can close."], "caution": "Some of these results are doubtful; see the notes after them.", "structure": {"cell": {"a": 6.054, "b": 6.127, "c": 6.465, "alpha": 62.36, "beta": 80.13, "gamma": 60.09}, "sites": [["Ba", "1a", 0, 0, 0], ["Cu", "1a", 0.2113, 0.6539, 0.5994], ["Cu", "1a", 0.763, 0.4903, 0.3891], ["Si", "1a", 0.4966, 0.017, 0.4874], ["Se", "1a", 0.5123, 0.6314, 0.8092], ["S", "1a", 0.1663, 0.3917, 0.4798], ["S", "1a", 0.4911, 0.9528, 0.1918], ["S", "1a", 0.8251, 0.0584, 0.5011]], "relaxed_in": "r²SCAN", "starting_structure": "a calculated one from the Open Quantum Materials Database"}, "values": {"filled_shells": {"Ba 5p": {"electrons_per_atom": 6.0, "centre_eV": -13.11, "lower_mark_eV": -13.9, "upper_mark_eV": -12.6}, "Cu 3d": {"electrons_per_atom": 9.8, "centre_eV": -1.72, "lower_mark_eV": -3.5, "upper_mark_eV": -0.7}, "Si 3p": {"electrons_per_atom": 2.2, "centre_eV": null, "lower_mark_eV": null, "upper_mark_eV": -3.2}, "Se 4p": {"electrons_per_atom": 4.9, "centre_eV": -3.0, "lower_mark_eV": -5.5, "upper_mark_eV": -0.8}, "S 3p": {"electrons_per_atom": 4.9, "centre_eV": -3.7, "lower_mark_eV": -6.3, "upper_mark_eV": -1.0}}, "shares_within_0.3_eV_of_the_valence_band_top_percent": {"Cu 3d": 53, "S 3p": 32, "Se 4p": 7, "Ba 5d": 2, "Si 3p": 2, "the rest": 5}, "shares_within_0.3_eV_of_the_conduction_band_bottom_percent": {"Ba 5d": 45, "S 3p": 8, "Se 4p": 3, "Cu 3d": 3, "Si 3p": 1, "the rest": 41}, "shares_of_the_highest_filled_state_percent": {"Cu 3d": 49, "S 3p": 40, "Se 4p": 4, "Si 3p": 2, "Ba 5d": 2, "the rest": 4}, "shares_of_the_lowest_empty_state_percent": {"Ba 5d": 45, "Cu 3d": 3, "S 3p": 1, "the rest": 51}}, "ground_state": {"method": "r²SCAN", "program": "our DFT code", "energy_above_hull_meV_per_atom": 36, "magnetic_order": "none"}, "notes_on_the_results": {"notes": ["Part of Si 3p lies far down, among the s bands, which pull its lower mark down to −13.9 eV, and can pull its centre too, which comes out at −7.52 eV, so neither is given as a value.", "The highest energy at which Ba 5p holds most of the states is −12.30 eV, and the next band begins 4.25 eV above that.", "The rest of the states lies in shells that aren't named, such as most elements' outer s, or in no orbital, as between the atoms. At the conduction-band bottom it is so large that the named shells are a poor description. Most metals' empty p shells aren't projected on, so their neighbours' counts and shares take in part of that weight.", "The remaining notes are on the crystal's structure and ground state.", "The crystal's relaxation moved far from the starting structure."]}, "run_times": {"this_property": ["Our DFT code, r²SCAN single point with density of states, 2 runs (8 atoms, 150 k-points, 1,440-point k-mesh for the density of states): 71 to 72 s each on 16 vCPUs (AMD EPYC).", "Of these, the runs added for the analysis of the shells (methods run: r²SCAN) used 19 vCPU-minutes.", "Of these, the runs added for the analysis of the band edges (methods run: r²SCAN) used 19 vCPU-minutes.", "A calculation may also rest on runs that weren't added for it."]}}